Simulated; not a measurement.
{"formula": "Ba3InTe2O9", "space_group": "P-3m1", "property": "Bader charges", "method": {"name": "r²SCAN, with Bader's analysis of the density", "program": "our DFT code", "known_error": "In our tests on over 100 crystals, our DFT code's and VASP's mean charges of an element differed by 0.01 e in the median, and by about 0.3 e at most, in perchlorates, where our DFT code's match a calculation with all the electrons."}, "notes": ["Sites are numbered by element in the order of the structure's list, and are given only where an element's atoms differ by 0.05 e or more.", "A Bader charge is not an oxidation state: in a salt it's usually smaller, and in an alloy it also counts how the atoms share the space.", "Our own script averages the atoms' charges, and gives any maximum of the density on a bond between two like atoms of a non-metal or metalloid to those atoms.", "Electrons between the atoms, as in an electride, count as an atom's unless the density has a maximum there.", "The values leave out spin–orbit coupling."], "caution": "The crystal's structure or ground state is in some doubt; see the notes after the results.", "values": {"mean_charges_e": {"Ba": 1.61, "In": 1.93, "Te": 2.56, "O": -1.32}, "charges_of_unlike_sites_e": {"O1": -1.29, "O2": -1.34}, "mean_basin_volumes_Å3": {"Ba": 23.0, "In": 11.5, "Te": 11.8, "O": 13.8}}, "structure": {"cell": {"a": 5.996, "c": 7.344}, "sites": [["Ba", "1a", 0, 0, 0], ["Ba", "2d", "1/3", "2/3", 0.331], ["In", "1b", 0, 0, 0.5], ["Te", "2d", "1/3", "2/3", 0.8253], ["O", "3e", 0.5, 0, 0], ["O", "6i", 0.1722, 0.8278, 0.6679]], "relaxed_in": "r²SCAN", "starting_structure": "a calculated one from the Alexandria database"}, "ground_state": {"method": "r²SCAN", "program": "our DFT code", "energy_above_hull_meV_per_atom": 122, "magnetic_order": "none"}, "notes_on_the_results": {"notes": ["The remaining notes are on the crystal's structure and ground state.", "By the formula's charges, its Te has a partly filled s shell, so in the real crystal those ions may split into two valences and open a gap. In our tests BaBiO₃, SrBiO₃ and BiO₂ were metals with one Bi site, but had gaps in lower forms with two."]}, "run_times": {"this_property": ["Our DFT code, r²SCAN single point with Bader charges (15 atoms, 525 k-points): 10 s on 16 vCPUs (Intel Xeon)."]}}